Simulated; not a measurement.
{"formula": "NaBa2CeF8", "space_group": "I-4m2", "property": "magnetic ground state among collinear orders", "method": {"name": "r²SCAN+U (U = 1 eV on Ce)", "program": "dft", "known_error": "On oxides and halides of Ce and uranium we have tested it on only two measured magnets, which are too few to give its error."}, "notes": ["The moments are spins alone, and a site's is that within a sphere whose radius is about 0.4 of its atom's shortest bond.", "In our tests on UO₂, CeO₂ and CeF₃, the gap in r²SCAN+U was about 1 to 3 eV too narrow (against the measured gaps in Chen and Kaltsoyannis, J. Phys. Chem. C 126, 11426, 2022; Lukens et al., Chemical Science, 2023; and Itoh et al., Journal of Luminescence, 2009)."], "caution": "Some of these results are doubtful; see the notes after them.", "structure": {"cell": {"a": 5.958, "c": 11.833}, "sites": [["Na", "2a", 0, 0, 0], ["Ba", "2b", 0, 0, 0.5], ["Ba", "2c", 0, 0.5, 0.25], ["Ce", "2d", 0, 0.5, 0.75], ["F", "16j", 0.2301, 0.262, 0.8693]], "relaxed_in": "r²SCAN+U (U = 1 eV on Ce)", "starting_structure": "a calculated one from the Alexandria database"}, "values": {"magnetic_order": "ferromagnetic", "kind_of_order_is_decided_in_this_method": false, "net_moment_μB_per_formula_unit": 1.0, "magnetisation_T": 0.055, "site_moments_μB": {"Ce": 0.95}, "list_of_orders": [{"order": "spins opposed in none of the Ce–Ce pairs at 5.96 Å and all at 7.24 Å", "energy_meV_per_magnetic_atom": -0.2}, {"order": "parallel spins", "energy_meV_per_magnetic_atom": 0}, {"order": "spins opposed in half of the Ce–Ce pairs at 5.96 Å and none at 7.24 Å", "energy_meV_per_magnetic_atom": 0.0}, {"order": "spins opposed in half of the Ce–Ce pairs at 5.96 Å and half at 7.24 Å", "energy_meV_per_magnetic_atom": 0.0}, {"order": "spins opposed in all of the Ce–Ce pairs at 5.96 Å and half at 7.24 Å", "energy_meV_per_magnetic_atom": 0.3}]}, "ground_state": {"method": "r²SCAN+U", "program": "dft", "energy_above_hull_meV_per_atom": 48}, "notes_on_the_results": {"notes": ["By their coarse meshes of k-points, the list's energies can be several meV off.", "The lowest orders that were compared lie within 1 meV per magnetic atom of each other, so in this method the crystal would order only below about 10 K, if at all, unless other pairs of spins couple more strongly.", "The magnetic order is undecided, since the lowest states are too close to rank with confidence. One of them has opposed spins and no net moment, and the values are for another.", "This is the lowest state found from seven collinear starts. The list's distances and energies, per Ce, are from rougher runs with fewer k-points, on the structure relaxed from parallel spins. With the full k-points, and relaxed only where that promised a gain, the best other state lies within 0.1 meV per Ce of it. The list leaves out further states, from 0.0 up.", "An order of the f orbitals strains the crystal by up to 0.4% and shifts atoms by up to 0.04 Å, which is averaged out in the structure that is given. Before that averaging, Ce has 8 F (4 at 2.41 and 4 at 2.44 Å).", "The electrons with a U may settle in several states, and this is the lowest that a search found in this cell. The orbitals with a U have less symmetry than the starting structure, and the atoms were free to follow. The moment on Ce is the spin alone, without the orbital moment, which opposes the spin and is usually larger. A run that starts from free atoms' orbitals, with high parallel spins, ends instead in a metal. That lies 42 meV per atom above the lowest state that a search of the orbitals finds, with both on a starting guess that a learned potential had relaxed and DFT hadn't."]}}